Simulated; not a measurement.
{"material": "Ca(111) on YVO₄(100) (zircon structure)", "family": "metal films on ceramics with which they would react", "design": {"metal": "Ca(111)", "substrate": "YVO4(100)"}, "interface": "Ca(111) on YVO₄(100) (zircon structure)", "metal_structure": "fcc", "model": "A clean film on a clean face, at 0 K. It is strained to a common cell with at least six of its atoms to a layer, and never to a smaller one or a multiple of that, even where the two lattices match, so it usually meets the face at many different sites. The work of adhesion is the work to part them, or twice the metal's surface energy if that is less. The contact angle follows from it by the Young–Dupré equation.", "method": "r²SCAN+rVV10 with PAW at 450 eV, in the DFT code. The learned potential PET-MAD searched for the face's reconstruction and the film's placing, and DFT relaxed the lowest that it found, with the ceramic's lower half held and the film's outer layers rigid. There is no dipole correction. Each material's crystal and surface energy, and an insulator's band edges, were calculated once beforehand, and aren't among this design's timed runs.", "check_against_measurements": {"summary": "This method failed its check. On 45 pairs that would react, changes in the work of adhesion were 1.3 J/m² from those of liquid drops, mostly read at second hand, where 0.45 was allowed and predicting none gives 0.94. Under half of the large changes had the right sign. The drops' works were divided by 0.78, for temperature. A real drop lies on the products of its reaction, while this film lies on the unreacted crystal. The angle was not scored, and the height and any barrier are unchecked.", "properties": {}}, "warnings": ["A barrier below about 1 eV may be no barrier at all, since r²SCAN's Fermi level stops near its own conduction edge, which lies up to 0.8 eV below HSE06's.", "There is no Hubbard U, and no spin unless the metal is a magnet, so electrons that pass to the oxide's cations are poorly described."], "work_of_adhesion_J_per_m2": 1.12, "work_to_part_J_per_m2": 1.75, "work_to_part_before_sides_relax_J_per_m2": 3.06, "work_to_part_by_PET_MAD_J_per_m2": 1.5, "given_back_as_sides_relax_J_per_m2": {"film": 0.12, "ceramic": 1.19}, "contact_angle_degrees": 0, "metal_surface_energy_J_per_m2": 0.56, "ceramic_surface_energy_mean_of_both_faces_J_per_m2": 0.79, "first_layer_above_highest_ceramic_atom_angstrom": 1.01, "first_layer_to_nearest_ceramic_atom": {"Ca–O": {"least_angstrom": 2.25, "mean_angstrom": 2.31, "film_atoms": 10, "film_atoms_near_the_least": 10, "near_means_within_angstrom": 0.35}, "Ca–Y": {"least_angstrom": 3.33, "mean_angstrom": 3.46, "film_atoms": 10, "film_atoms_near_the_least": 10, "near_means_within_angstrom": 0.35}, "Ca–V": {"least_angstrom": 3.07, "mean_angstrom": 3.2, "film_atoms": 10, "film_atoms_near_the_least": 8, "near_means_within_angstrom": 0.35}}, "in_the_top_angstrom_of_a_cell_of_the_bare_face": "2 O", "area_angstrom2": 133.7, "film_principal_strains": [0.0455, -0.0408], "angle_as_laid_between_film_shortest_in_plane_bond_and_face_shortest_repeat_degrees": 0.0, "k_mesh": [4, 2, 1], "electron_barrier_with_HSE06_edges_eV": 0.08, "ceramic_HSE06_gap_on_its_mesh_eV": 4.5, "barrier_range_over_the_middle_atoms_eV": 0.44, "barrier_definition": "The bulk's HSE06 conduction edge, lined up on the electrostatic potential at the slab's middle atoms, less the slab's r²SCAN+rVV10 Fermi level. The range is the span of those atoms' line-ups. That span is between single sites of a thin, relaxed slab, and isn't the mean's error. In 173 test designs the innermost atoms alone moved the mean by at most about 0.25 eV.", "bulk_HSE06_and_r2SCAN_edges_seconds_on_16_CPUs": 278, "crystals": ["YVO₄ is indexed in I41/amd, with a = 7.105 Å, c = 6.272 Å, as DFT relaxed it. It started from the Crystallography Open Database's entry 9009764, which PET-MAD relaxed first."], "structure_relaxed_by_PET_MAD": {"cell_angstrom": [[0.0, 7.105, 0.0], [-18.815, 0.0, 0.0], [0.0, 0.0, 31.638]], "elements": ["O", "O", "O", "O", "O", "O", "Y", "Y", "Y", "Y", "Y", "Y", "V", "V", "V", "O", "O", "O", "V", "V", "V", "O", "O", "O", "O", "O", "O", "O", "O", "O", "O", "O", "O", "O", "O", "O", "O", "O", "O", "O", "O", "O", "Y", "Y", "Y", "Y", "Y", "Y", "V", "V", "V", "V", "V", "V", "O", "O", "O", "O", "O", "O", "O", "O", "O", "O", "O", "O", "O", "O", "O", "O", "O", "O", "O", "O", "O", "O", "O", "O", "Y", "Y", "Y", "Y", "Y", "Y", "V", "V", "V", "V", "V", "V", "O", "O", "O", "O", "O", "O", "O", "O", "O", "O", "O", "O", "O", "O", "O", "O", "O", "O", "Ca", "Ca", "Ca", "Ca", "Ca", "Ca", "Ca", "Ca", "Ca", "Ca", "Ca", "Ca", "Ca", "Ca", "Ca", "Ca", "Ca", "Ca", "Ca", "Ca", "Ca", "Ca", "Ca", "Ca", "Ca", "Ca", "Ca", "Ca", "Ca", "Ca", "Ca", "Ca", "Ca", "Ca", "Ca", "Ca", "Ca", "Ca", "Ca", "Ca"], "positions_angstrom": [[-8.239, 0.005, 5.5], [-1.967, 0.005, 5.5], [-14.511, 0.005, 5.5], [-9.009, 3.553, 5.5], [-2.737, 3.553, 5.5], [-15.28, 3.553, 5.5], [-10.937, 3.552, 6.821], [-4.665, 3.552, 6.821], [-17.208, 3.552, 6.821], [-12.583, 0.001, 6.82], [-6.311, 0.001, 6.82], [-0.039, 0.001, 6.82], [-9.393, 0.001, 6.69], [-3.121, 0.001, 6.69], [-15.665, 0.001, 6.69], [-10.536, 5.805, 6.63], [-4.264, 5.805, 6.63], [-16.807, 5.805, 6.63], [-7.854, 3.554, 6.689], [-1.582, 3.554, 6.689], [-14.125, 3.554, 6.689], [-10.537, 1.301, 6.636], [-4.265, 1.301, 6.636], [-16.808, 1.301, 6.636], [-6.709, 2.254, 6.631], [-0.437, 2.254, 6.631], [-12.981, 2.254, 6.631], [-6.71, 4.854, 6.63], [-0.438, 4.854, 6.63], [-12.982, 4.854, 6.63], [-8.335, 7.101, 8.069], [-2.064, 7.101, 8.069], [-14.607, 7.101, 8.069], [-8.91, 3.553, 8.068], [-2.638, 3.553, 8.068], [-15.182, 3.553, 8.068], [-12.072, 7.104, 9.008], [-5.8, 7.104, 9.008], [-18.344, 7.104, 9.008], [-11.448, 3.552, 9.008], [-5.176, 3.552, 9.008], [-17.719, 3.552, 9.008], [-7.84, 0.0, 10.316], [-1.568, 0.0, 10.316], [-14.112, 0.0, 10.316], [-9.408, 3.552, 10.316], [-3.136, 3.552, 10.316], [-15.679, 3.552, 10.316], [-12.544, 3.552, 10.316], [-6.272, 3.552, 10.316], [0.0, 3.552, 10.316], [-10.976, 0.0, 10.316], [-4.704, 0.0, 10.316], [-17.247, 0.0, 10.316], [-7.362, 4.863, 10.316], [-1.09, 4.863, 10.316], [-13.633, 4.863, 10.316], [-9.886, 5.794, 10.316], [-3.614, 5.794, 10.316], [-16.158, 5.794, 10.316], [-7.362, 2.241, 10.316], [-1.09, 2.241, 10.316], [-13.633, 2.241, 10.316], [-9.886, 1.311, 10.316], [-3.614, 1.311, 10.316], [-16.158, 1.311, 10.316], [-11.467, 3.532, 11.674], [-5.222, 3.568, 11.697], [-17.742, 3.564, 11.671], [-12.026, 0.018, 11.696], [-5.781, -0.02, 11.673], [-18.322, 0.016, 11.669], [-8.871, 3.776, 12.586], [-2.693, 3.421, 12.626], [-15.17, 3.434, 12.661], [-8.378, 7.324, 12.586], [-2.081, 6.967, 12.659], [-14.552, 6.981, 12.625], [-10.801, 3.818, 13.736], [-4.618, 3.479, 13.812], [-17.167, 3.418, 13.773], [-12.629, 7.04, 13.814], [-6.449, 7.365, 13.734], [-0.091, 6.95, 13.767], [-9.512, 7.461, 13.912], [-3.128, 6.935, 14.064], [-15.715, 6.914, 13.914], [-7.734, 3.906, 13.91], [-1.525, 3.333, 13.909], [-14.123, 3.401, 14.062], [-10.813, 1.569, 14.271], [-4.347, 1.168, 14.201], [-16.59, 1.273, 14.313], [-6.72, 2.446, 14.192], [-0.237, 2.1, 14.111], [-13.39, 1.916, 14.798], [-10.522, 6.0, 14.19], [-3.848, 5.448, 14.804], [-16.995, 5.674, 14.111], [-6.428, 5.116, 14.274], [-0.62, 4.79, 14.307], [-12.895, 4.733, 14.206], [-8.302, 0.221, 15.28], [-1.91, 0.198, 15.409], [-14.765, -0.469, 15.427], [-8.938, 3.775, 15.281], [-2.46, 3.066, 15.433], [-15.327, 3.772, 15.415], [-1.978, 5.18, 16.316], [-0.519, 1.777, 16.48], [-5.612, 5.354, 16.496], [-3.784, 1.576, 16.526], [-9.497, 5.644, 16.412], [-7.727, 2.091, 16.408], [-13.441, 5.142, 16.528], [-11.621, 1.807, 16.497], [-16.706, 5.341, 16.483], [-15.247, 1.647, 16.322], [-2.044, 0.363, 19.817], [-0.13, 3.962, 19.714], [-5.821, 0.467, 19.709], [-3.877, 3.951, 19.705], [-9.578, 0.499, 19.783], [-7.647, 4.045, 19.784], [-13.351, 0.399, 19.71], [-11.408, 4.025, 19.712], [-17.096, 0.413, 19.716], [-15.185, 3.919, 19.818], [-2.041, 2.585, 22.935], [-0.16, -0.967, 22.935], [-5.804, 2.585, 22.935], [-3.922, -0.967, 22.935], [-9.567, 2.585, 22.935], [-7.686, -0.967, 22.935], [-13.33, 2.585, 22.935], [-11.449, -0.967, 22.935], [-17.093, 2.585, 22.935], [-15.212, -0.967, 22.935], [-2.041, 4.953, 26.138], [-0.159, 1.401, 26.138], [-5.804, 4.953, 26.138], [-3.922, 1.401, 26.138], [-9.567, 4.953, 26.138], [-7.686, 1.401, 26.138], [-13.33, 4.953, 26.138], [-11.449, 1.401, 26.138], [-17.093, 4.953, 26.138], [-15.212, 1.401, 26.138]]}, "structure_relaxed_by_DFT": {"cell_angstrom": [[0.0, 7.105, 0.0], [-18.815, 0.0, 0.0], [0.0, 0.0, 31.638]], "elements": ["O", "O", "O", "O", "O", "O", "Y", "Y", "Y", "Y", "Y", "Y", "V", "V", "V", "O", "O", "O", "V", "V", "V", "O", "O", "O", "O", "O", "O", "O", "O", "O", "O", "O", "O", "O", "O", "O", "O", "O", "O", "O", "O", "O", "Y", "Y", "Y", "Y", "Y", "Y", "V", "V", "V", "V", "V", "V", "O", "O", "O", "O", "O", "O", "O", "O", "O", "O", "O", "O", "O", "O", "O", "O", "O", "O", "O", "O", "O", "O", "O", "O", "Y", "Y", "Y", "Y", "Y", "Y", "V", "V", "V", "V", "V", "V", "O", "O", "O", "O", "O", "O", "O", "O", "O", "O", "O", "O", "O", "O", "O", "O", "O", "O", "Ca", "Ca", "Ca", "Ca", "Ca", "Ca", "Ca", "Ca", "Ca", "Ca", "Ca", "Ca", "Ca", "Ca", "Ca", "Ca", "Ca", "Ca", "Ca", "Ca", "Ca", "Ca", "Ca", "Ca", "Ca", "Ca", "Ca", "Ca", "Ca", "Ca", "Ca", "Ca", "Ca", "Ca", "Ca", "Ca", "Ca", "Ca", "Ca", "Ca"], "positions_angstrom": [[-8.239, 0.005, 5.5], [-1.967, 0.005, 5.5], [-14.511, 0.005, 5.5], [-9.009, 3.553, 5.5], [-2.737, 3.553, 5.5], [-15.28, 3.553, 5.5], [-10.937, 3.552, 6.821], [-4.665, 3.552, 6.821], [-17.208, 3.552, 6.821], [-12.583, 0.001, 6.82], [-6.311, 0.001, 6.82], [-0.039, 0.001, 6.82], [-9.393, 0.001, 6.69], [-3.121, 0.001, 6.69], [-15.665, 0.001, 6.69], [-10.536, 5.805, 6.63], [-4.264, 5.805, 6.63], [-16.807, 5.805, 6.63], [-7.854, 3.554, 6.689], [-1.582, 3.554, 6.689], [-14.125, 3.554, 6.689], [-10.537, 1.301, 6.636], [-4.265, 1.301, 6.636], [-16.808, 1.301, 6.636], [-6.709, 2.254, 6.631], [-0.437, 2.254, 6.631], [-12.981, 2.254, 6.631], [-6.71, 4.854, 6.63], [-0.438, 4.854, 6.63], [-12.982, 4.854, 6.63], [-8.335, 7.101, 8.069], [-2.064, 7.101, 8.069], [-14.607, 7.101, 8.069], [-8.91, 3.553, 8.068], [-2.638, 3.553, 8.068], [-15.182, 3.553, 8.068], [-12.072, 7.104, 9.008], [-5.8, 7.104, 9.008], [-18.344, 7.104, 9.008], [-11.448, 3.552, 9.008], [-5.176, 3.552, 9.008], [-17.719, 3.552, 9.008], [-7.84, 0.0, 10.316], [-1.568, 0.0, 10.316], [-14.112, 0.0, 10.316], [-9.408, 3.552, 10.316], [-3.136, 3.552, 10.316], [-15.679, 3.552, 10.316], [-12.544, 3.552, 10.316], [-6.272, 3.552, 10.316], [0.0, 3.552, 10.316], [-10.976, 0.0, 10.316], [-4.704, 0.0, 10.316], [-17.247, 0.0, 10.316], [-7.362, 4.863, 10.316], [-1.09, 4.863, 10.316], [-13.633, 4.863, 10.316], [-9.886, 5.794, 10.316], [-3.614, 5.794, 10.316], [-16.158, 5.794, 10.316], [-7.362, 2.241, 10.316], [-1.09, 2.241, 10.316], [-13.633, 2.241, 10.316], [-9.886, 1.311, 10.316], [-3.614, 1.311, 10.316], [-16.158, 1.311, 10.316], [-11.452, 3.536, 11.664], [-5.213, 3.563, 11.69], [-17.727, 3.572, 11.658], [-12.034, 0.01, 11.69], [-5.795, -0.016, 11.664], [-18.336, 0.02, 11.658], [-8.861, 3.778, 12.541], [-2.688, 3.389, 12.589], [-15.174, 3.45, 12.618], [-8.387, 7.329, 12.542], [-2.076, 6.992, 12.617], [-14.56, 6.95, 12.588], [-10.769, 3.818, 13.714], [-4.584, 3.444, 13.784], [-17.151, 3.441, 13.742], [-12.663, 7.003, 13.784], [-6.479, 7.368, 13.714], [-0.102, 6.982, 13.739], [-9.534, 7.443, 13.872], [-3.121, 6.935, 14.024], [-15.718, 6.931, 13.901], [-7.714, 3.891, 13.871], [-1.525, 3.364, 13.898], [-14.128, 3.391, 14.024], [-10.783, 1.587, 14.242], [-4.37, 1.152, 14.209], [-16.534, 1.313, 14.291], [-6.702, 2.445, 14.199], [-0.22, 2.127, 14.106], [-13.394, 1.917, 14.721], [-10.546, 5.999, 14.202], [-3.848, 5.457, 14.723], [-17.022, 5.692, 14.108], [-6.462, 5.137, 14.244], [-0.696, 4.847, 14.284], [-12.878, 4.711, 14.206], [-8.352, 0.259, 15.247], [-1.939, 0.21, 15.393], [-14.772, -0.463, 15.406], [-8.894, 3.811, 15.247], [-2.466, 3.079, 15.407], [-15.304, 3.773, 15.395], [-1.975, 5.19, 16.323], [-0.571, 1.776, 16.436], [-5.608, 5.369, 16.441], [-3.768, 1.558, 16.479], [-9.498, 5.65, 16.391], [-7.745, 2.098, 16.39], [-13.473, 5.118, 16.479], [-11.633, 1.823, 16.441], [-16.668, 5.341, 16.438], [-15.262, 1.649, 16.326], [-2.076, 0.328, 19.755], [-0.12, 3.933, 19.624], [-5.834, 0.442, 19.604], [-3.89, 3.927, 19.637], [-9.584, 0.48, 19.72], [-7.659, 4.031, 19.719], [-13.352, 0.376, 19.638], [-11.41, 3.996, 19.604], [-17.121, 0.382, 19.626], [-15.166, 3.882, 19.756], [-2.037, 2.584, 22.858], [-0.155, -0.969, 22.858], [-5.8, 2.584, 22.858], [-3.918, -0.969, 22.858], [-9.563, 2.584, 22.858], [-7.681, -0.969, 22.858], [-13.326, 2.584, 22.858], [-11.444, -0.969, 22.858], [-17.089, 2.584, 22.858], [-15.208, -0.969, 22.858], [-2.037, 4.952, 26.061], [-0.155, 1.399, 26.061], [-5.8, 4.952, 26.061], [-3.918, 1.399, 26.061], [-9.563, 4.952, 26.061], [-7.681, 1.399, 26.061], [-13.326, 4.952, 26.061], [-11.444, 1.399, 26.061], [-17.089, 4.952, 26.061], [-15.208, 1.399, 26.061]]}, "work_of_adhesion_is_capped": "The calculated work to part is larger than the metal's own work of cohesion, so the work of adhesion is the latter. The work to part is the interface's, and a margin of under about 0.1 J/m² doesn't settle which would break first.", "notes_on_the_results": {"warnings": ["The ceramic's top, from which the height is taken, is at its highest O, and 0.28 Å above the bare face's. Of the atoms in its outer 1 Å, 16 of 16 O have risen by 0.12 to 0.73 Å.", "By PET-MAD's energies of known phases, these two would react, by 0.70 eV an atom. This is their contact before any new phase has grown."]}, "run_times": ["search of a film's placings with PET-MAD (148 atoms): 231 s on 16 vCPUs (AMD EPYC).", "r²SCAN+rVV10 relaxation of a slab, 5 runs (40 to 148 atoms): 63 to 1,404 s each on 16 vCPUs (AMD EPYC, Intel Xeon).", "r²SCAN+rVV10 levels of a slab (148 atoms): 262 s on 16 vCPUs (AMD EPYC)."]}